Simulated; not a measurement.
{"formula": "Zn4TeSe3", "space_group": "P-43m", "property": "barrier to an atom's migration", "of": {"atom": "Se", "mechanism": "interstitial", "path": "the easiest"}, "method": {"name": "HSE06 in a supercell, on paths from nudged elastic bands in the learned potential PET-MAD", "program": "The DFT code, with UPET 0.3.1 and ASE 3.30 for the paths", "known_error": "In our tests on 21 barriers of charged defects in insulators, nearly all of them vacancies, HSE06 missed the measured one by 0.16 eV on average and was too low in 17, where r²SCAN missed by 0.13 eV; none of those defects was neutral."}, "notes": ["The barrier is the least energy, above the lowest form of one isolated interstitial, at which the hops that were found join into an endless path. The energy to make the interstitial, its binding to other defects, and zero-point motion are left out.", "The supercell has 64 atoms and repeats every 11.5 Å, with the crystal's lattice held. The supercell is neutral, but its interstitial may pass charge to the crystal's bands, and a real one may be charged. The lattice is r²SCAN+rVV10's, and HSE06's own could give another barrier. Nothing is added to HSE06 for the dispersion forces that the ground state's method has.", "The potential's own values, the hops' lengths and the size corrections come from structures that the learned potential PET-MAD relaxed and DFT didn't. The potential was trained on r²SCAN.", "Each energy has its own size correction, for the strain between the defect and its periodic copies, which the potential finds in a cell of 256 atoms.", "HSE06 samples the supercell's whole zone with one special k-point.", "For such a defect a potential can be much farther from DFT than for a simple ion in a salt.", "Fixed settings of the search for hops, unless a run says otherwise: BFGS relaxes the defect's forms to 0.015 eV/Å or for 150 steps, whichever comes first. A band starts with 5 to 9 images between its ends, and has springs of 1 eV/Å² and the improved tangent. FIRE moves it to 0.3 eV/Å or for 25 steps, and then, with its top image climbing and looser limits for the others, to 0.04 eV/Å or for 80 steps. A band that passes a resting place is split there. A top image that hasn't settled is then moved on its own, by BFGS. A hop is given up if its ends relax to other places, if over 0.12 eV/Å is left on its top image, or if an atom jumps over 2.2 Å between images. In a larger cell BFGS relaxes each form and saddle to 0.01 eV/Å or for 110 steps, with a saddle kept from moving along its band. Any band still running 120 minutes into the search is stopped, and so is any relaxation at 180 minutes.", "Fixed settings of DFT's correction of a hop: it takes up to 10 quasi-Newton steps, which start from the potential's force constants and move no atom over 0.2 Å. They end once the next is predicted to change the energy by under 0.02 eV, or 0.06 after the last that is allowed, and that change is added. A saddle whose first forces reach 0.15 eV/Å (rms) is also tested by a step off it, if any step is left. HSE06 takes its own such steps after the semilocal functional's, from that one's geometry and force constants wherever it has settled the cell.", "The values leave out spin–orbit coupling.", "The remaining notes are on the crystal's structure and ground state.", "The gap in r²SCAN+rVV10 is typically 20 to 30% too narrow, by our tests.", "With spin–orbit coupling a gap in r²SCAN+rVV10 is usually too narrow, so it needn't be nearer the real one than the gap without."], "caution": "Some of these results are doubtful; see the notes after them.", "values": {"barrier_eV": 0.75, "hops_calculated_in_DFT": [{"between": "form A and form A", "atoms_move_by_Å": [1.93, 1.22, 1.22], "saddle_above_the_lowest_form_eV": 0.75}, {"between": "form A and form A", "atoms_move_by_Å": [1.97, 1.22, 1.22], "saddle_above_the_lowest_form_eV": 0.75}], "neighbours_of_the_atom_that_moves_farthest": {"at_the_limiting_saddle": "1 Zn at 2.29 Å and 2 Se at 2.57 Å", "nearest_other_atom_there": "Zn at 2.97 Å", "nearest_Zn_there_had_they_not_moved": "1.56 Å"}, "size_correction_in_the_barrier_eV": 0.02, "by_the_learned_potential_alone": {"barrier_eV": 0.61, "energies_along_the_limiting_hop_without_size_correction_eV": [0.01, 0.16, 0.46, 0.58, 0.49, 0.18, 0.01], "limiting_hop_bows_by_Å": 0.3}}, "structure": {"cell": {"a": 5.754}, "sites": [["Zn", "4e", 0.2591, 0.2591, 0.2591], ["Te", "1a", 0, 0, 0], ["Se", "3c", 0, 0.5, 0.5]], "relaxed_in": "r²SCAN+rVV10", "starting_structure": "an ordered model of a disordered alloy, made by putting other elements into a structure from the Materials Project or the Crystallography Open Database and relaxing it with the learned potential PET-OMat"}, "ground_state": {"method": "r²SCAN+rVV10", "program": "dft", "energy_above_hull_meV_per_atom": 20, "magnetic_order": "none"}, "notes_on_the_results": {"notes": ["As the potential relaxes it, without DFT, the interstitial can rest in several forms. Form A is a pair of Se atoms 2.32 Å apart, in place of one on a site of Se. Form B, which is 0.40 eV higher, is a pair of Se atoms 2.40 Å apart, in place of one on a site of Se. Form C, which is 0.82 eV higher, is at (0.06, 0.15, 0.78), with 2 Zn at 2.30 to 2.67 Å and 1 Te at 2.53 Å (1 atom of Te has moved 1.1 Å).", "The path that was followed crosses the crystal along ⟨110⟩. With other hops, which only the potential followed here and puts no higher than the limiting one, a path crosses the crystal in all three directions.", "For comparison, r²SCAN+rVV10 by the DFT code puts the limiting saddle 0.74 eV above the same form of the interstitial, with the same correction for the cell's size, where HSE06 has 0.75. The semilocal functional's forces were already small for the interstitial, which it left as the potential had relaxed it.", "The interstitial and the saddle were both started with a spin, and ended with none.", "On the interstitial as the potential had relaxed it, HSE06 found forces of 0.08 eV/Å (rms), and took 1 step, which moved atoms by up to 0.07 Å. On the saddle as r²SCAN+rVV10 had relaxed it, HSE06 found forces of 0.04 eV/Å (rms), so small that the gain from relaxing was only estimated.", "HSE06's barrier was sought only for the easiest path. In the semilocal functional, the easiest path takes 0.74 eV, and joining hops into one network in all three directions takes 0.74 eV, by a calculation that rests partly on structures which only the potential relaxed.", "In the supercell the potential has 0.58 eV for the saddle that limits its own easiest path, and on the same structures, with no atom moved, a second potential, PET-OMat, has 0.44 eV.", "The search follows a limited number of forms and hops, and can miss a lower path. Of 13 candidate hops, 6 were followed to a saddle, and 2 of those proved to be several hops in a row."]}, "run_times": {"this_property": ["HSE06 single point (8 atoms, 32 k-points): 9 s on 16 vCPUs (AMD EPYC).", "HSE06 single point, 5 runs (65 atoms, 1 k-point, spin-polarised): 89 s to 2.0 min each on 32 vCPUs (AMD EPYC), summing to 8.5 min.", "The learned potential PET-MAD, relaxations and nudged elastic bands for an interstitial's hops (65 atoms, at least 6 paths, minima and saddles relaxed again with 257 atoms): 4.6 min on 16 vCPUs (Intel Xeon).", "The learned potential PET-MAD, finite-difference Hessian to precondition DFT's steps, 3 runs (65 atoms): 47 to 83 s each on 4 vCPUs, summing to 3.2 min.", "r²SCAN+rVV10 single point, 4 runs (65 atoms, 1 k-point, spin-polarised): 25 to 28 s each on 16 vCPUs (AMD EPYC), summing to 1.8 min.", "Together these used 6.5 vCPU-hours."]}}